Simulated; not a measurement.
{"material": "NiSi on ZnS(110)", "family": "semiconductors under one contact", "design": {"semiconductor": "ZnS", "face": "(110)", "contact": "NiSi"}, "name": "NiSi on ZnS(110)", "semiconductor": "ZnS", "semiconductor_face": "(110)", "contact": "NiSi", "contact_structure": "MnP type", "contact_space_group": "Pnma", "spin": "none, so any magnetic order is left out", "terminating_element": null, "segregated_element": null, "method": "Periodic cells of alternating semiconductor and contact, each with two interfaces and its own orientation of the contact, which takes the strain. The learned potential PET-MAD chose each cell's endings and arrangement. Our DFT code then relaxed all but the semiconductor's middle in r²SCAN (PAW, 480 eV). A barrier joins r²SCAN's Fermi level to the bulk's HSE06 band edges through the electrostatic potential in that middle, with spin–orbit coupling in the valence edge. It and the interface energy are means of the cell's two interfaces. The interface energy is against the bulk semiconductor and the strained contact, whose strain energy is the learned potential's, at the chemical potentials given, which are in the middle of any range that is left free, and against the pure element for any added atoms. That with no reservoir has each cell at the potentials that favour it least, of those that the two crystals allow. A relaxation has settled once its forces are under 0.12 eV/Å and the next step promises under 0.03 eV, or once they are under 0.35 eV/Å and two steps have gained under 0.03 eV.", "check_against_measurements": {"summary": "The calculated electron barriers were compared with 84 published values, for cleanly laid metals and a few silicides on 16 semiconductors, and their difference between two semiconductors under one contact was 0.42 eV off (root mean square), or 0.38 eV without two partly finished cases. Diamond, SiC, GaN and ZnO were then set aside, as their barriers had been 0.6 to 1.2 eV off in separate checks of changing the contact, and on the other eleven it was 0.30 eV off, against 0.58 eV for predicting none, with barriers that were 0.16 eV too low on average, and nearly 0.4 eV on ZnS, ZnTe and CdTe. The difference between two contacts on one III–V crystal was worse than predicting none, and so was that between two nitrides or other such compounds on Si or Ge. On Ge, counting a later comparison, six of the seven contacts that were calculated under 0.35 eV measure 0.49 to 0.60. The ordered alloys, InAs, GaSb, AlSb, AlP, BP, BAs, BeTe, CdSe, the polar faces of CdS, compound contacts on any of these but Si and Ge, hole barriers, interface energies and the effect of changing the face are unchecked.", "properties": {"electron barrier": {"bar": "missed, with an error in a change of 0.42 eV, against a bar of 0.40 and 1.50 for predicting no change, once two partly finished cases are counted", "least_change_taken_as_resolved": "0.45 eV"}}, "failed": {"a barrier's change between two contacts on one III–V crystal": "an error in a change of 0.22 eV, against a bar of 0.40 and 0.17 for predicting no change", "a barrier's change between two nitrides or other such compounds on Si or Ge": "an error in a change of 0.36 eV, against a bar of 0.40 and 0.26 for predicting no change"}}, "notes": ["every interface is clean and at 0 K; the search lets the outer 3 to 4 Å of each crystal mix, which for a reactive metal can take up most or all of the contact, as that may be only 11 Å thick", "the search is short and can miss the lowest arrangement, and the barriers have no image lowering or band bending", "the k-mesh is shifted to leave out the zone's centre, so states at a band's very edge aren't sampled; a negative barrier means that the Fermi level lies in the band, and its size is rough", "VASP supplied the band edges' small steps from the k-mesh to the true extrema, and the spin–orbit shift"], "caution": "Some of these results are doubtful; see the notes after them.", "electron_barrier_eV": 1.55, "hole_barrier_eV": 1.81, "hse06_band_gap_eV": 3.36, "interface_energy_J_per_m2": 1.6, "interface_energy_with_no_reservoir_J_per_m2": 2.12, "values_are": "means over the cells", "cells_without_a_result": 0, "barrier_standard_error_eV": 0.1, "barrier_standard_error_is": "from these cells' scatter", "chemical_potentials_against_the_elements_eV": {"Zn": -0.98, "S": -0.98, "Ni": -0.48, "Si": -0.48}, "cells": [{"contact_face": "(001)", "contact_strains_percent": [5.5, -5.2], "area_angstrom2": 102.6, "formula": "Ni60S75Si48Zn73", "electron_barrier_eV": 1.38, "hole_barrier_eV": 1.98, "interface_energy_J_per_m2": 1.51, "k_mesh": [6, 2, 1], "largest_force_eV_per_angstrom": 0.047, "relaxation_settled": true, "thickest_mixed_layer_angstrom": 0.0, "contact_atoms": 108, "contact_atoms_over_3.6_angstrom_from_the_semiconductors": 60, "structure_from_the_learned_potential": {"lattice_angstrom": [[0.0, 5.388, 0.0], [-19.049, 0.0, 0.0], [-5.72, -2.714, 41.033]], "species": ["Ni", "Ni", "Ni", "Ni", "Ni", "Ni", "Si", "Si", "Si", "Si", "Si", "Si", "Si", "Si", "Si", "Si", "Si", "Si", "Ni", "Ni", "Ni", "Ni", "Ni", "Ni", "Ni", "Ni", "Ni", "Ni", "Ni", "Ni", "S", "S", "Zn", "Zn", "Zn", "Zn", "S", "S", "S", "S", "Zn", "Zn", "S", "S", "S", "S", "Zn", "Zn", "Zn", "Zn", "S", "S", "S", "S", "Zn", "Zn", "S", "Zn", "Zn", "Zn", "Zn", "Zn", "Zn", "S", "Zn", "S", "S", "S", "S", "S", "S", "S", "S", "S", "Zn", "Zn", "Zn", "Zn", "Zn", "S", "S", "S", "S", "S", "Zn", "Zn", "Zn", "Zn", "Zn", "S", "S", "S", "S", "S", "Zn", "Zn", "Zn", "Zn", "Zn", "S", "S", "S", "S", "S", "Zn", "Zn", "Zn", "Zn", "Zn", "S", "S", "S", "S", "S", "Zn", "Zn", "Zn", "Zn", "Zn", "S", "S", "S", "S", "S", "Zn", "Zn", "Zn", "Zn", "Zn", "S", "S", "S", "S", "S", "Zn", "Zn", "Zn", "Zn", "Zn", "S", "S", "S", "S", "Zn", "S", "Zn", "Zn", "Zn", "Zn", "Zn", "Zn", "S", "Zn", "Zn", "S", "S", "S", "S", "Zn", "Zn", "Zn", "Zn", "S", "S", "S", "S", "Zn", "Zn", "S", "S", "S", "S", "Zn", "Zn", "Zn", "Zn", "S", "S", "Ni", "Ni", "Ni", "Ni", "Ni", "Ni", "Ni", "Ni", "Ni", "Ni", "Ni", "Ni", "Si", "Si", "Si", "Si", "Si", "Si", "Si", "Si", "Si", "Si", "Si", "Si", "Ni", "Ni", "Ni", "Ni", "Ni", "Ni", "Ni", "Ni", "Ni", "Ni", "Ni", "Ni", "Si", "Si", "Si", "Si", "Si", "Si", "Si", "Si", "Si", "Si", "Si", "Si", "Ni", "Ni", "Ni", "Ni", "Ni", "Ni", "Ni", "Ni", "Ni", "Ni", "Ni", "Ni", "Si", "Si", "Si", "Si", "Si", "Si", "Si", "Si", "Si", "Si", "Si", "Si", "Ni", "Ni", "Ni", "Ni", "Ni", "Ni"], "cartesian_positions_angstrom": [[-17.565, 0.58, -17.442], [-1.479, 0.58, -17.444], [-4.669, 0.543, -17.354], [-14.374, 0.543, -17.352], [-11.148, 0.523, -17.283], [-7.894, 0.522, -17.284], [-15.938, 2.237, -16.768], [-3.103, 2.237, -16.768], [0.003, 2.254, -16.724], [-12.757, 2.202, -16.686], [-6.283, 2.201, -16.686], [-9.52, 2.187, -16.663], [-1.445, 4.276, -15.897], [-17.602, 4.275, -15.895], [-4.62, 4.219, -15.844], [-14.423, 4.221, -15.839], [-11.169, 4.193, -15.754], [-7.873, 4.192, -15.755], [-16.05, 0.494, -15.336], [-2.994, 0.495, -15.337], [-12.809, 0.415, -15.273], [-6.231, 0.413, -15.274], [-9.52, 0.395, -15.232], [0.001, 0.569, -15.189], [-16.069, 3.189, -14.692], [-2.976, 3.19, -14.69], [-6.198, 3.14, -14.632], [-12.842, 3.138, -14.633], [-9.519, 3.129, -14.618], [-0.004, 3.106, -14.602], [-1.764, 1.601, -13.745], [-17.28, 1.598, -13.743], [-4.154, 5.171, -13.384], [-14.9, 5.179, -13.377], [-11.326, 5.301, -13.313], [-7.716, 5.298, -13.315], [-13.207, 1.45, -13.212], [-5.839, 1.451, -13.211], [-9.521, 1.458, -13.154], [0.002, 4.079, -11.748], [-1.814, 2.7, -11.561], [-17.232, 2.699, -11.559], [-3.804, 4.024, -11.44], [-15.241, 4.022, -11.439], [-7.631, 4.099, -11.34], [-11.413, 4.099, -11.341], [-13.306, 2.764, -11.267], [-5.738, 2.764, -11.267], [-9.522, 2.777, -11.222], [0.0, 5.3, -9.76], [-1.877, 1.343, -9.657], [-17.17, 1.342, -9.655], [-13.355, 1.349, -9.46], [-5.692, 1.349, -9.46], [-3.768, 5.402, -9.534], [-15.279, 5.401, -9.533], [-9.523, 1.368, -9.414], [-7.611, 5.435, -9.431], [-11.436, 5.434, -9.431], [-17.183, 2.668, -7.702], [-1.865, 2.668, -7.703], [-13.368, 2.719, -7.567], [-5.678, 2.72, -7.567], [0.001, 4.062, -7.729], [-9.523, 2.736, -7.53], [-3.77, 4.044, -7.64], [-15.277, 4.043, -7.639], [-7.602, 4.047, -7.576], [-11.446, 4.047, -7.576], [-13.36, 1.342, -5.701], [-9.525, 1.339, -5.687], [-5.689, 1.343, -5.702], [-1.885, 1.361, -5.755], [-17.163, 1.361, -5.754], [-11.446, 0.018, -5.682], [-7.602, 0.019, -5.681], [-3.771, -0.003, -5.717], [0.0, -0.027, -5.76], [-15.277, -0.003, -5.716], [-11.43, 4.041, -3.81], [-7.62, 4.041, -3.81], [-3.81, 4.041, -3.81], [0.0, 4.041, -3.81], [-15.24, 4.041, -3.81], [-9.525, 2.694, -3.81], [-5.715, 2.694, -3.81], [-1.905, 2.694, -3.81], [-17.144, 2.694, -3.81], [-13.335, 2.694, -3.81], [-9.525, 1.347, -1.905], [-5.715, 1.347, -1.905], [-1.905, 1.347, -1.905], [-17.144, 1.347, -1.905], [-13.335, 1.347, -1.905], [-7.62, 0.0, -1.905], [-3.81, 0.0, -1.905], [0.0, 0.0, -1.905], [-15.24, 0.0, -1.905], [-11.43, 0.0, -1.905], [-7.62, 4.041, 0.0], [-3.81, 4.041, 0.0], [0.0, 4.041, 0.0], [-15.24, 4.041, 0.0], [-11.43, 4.041, 0.0], [-5.715, 2.694, 0.0], [-1.905, 2.694, 0.0], [-17.144, 2.694, 0.0], [-13.335, 2.694, 0.0], [-9.525, 2.694, 0.0], [-5.715, 1.347, 1.905], [-1.905, 1.347, 1.905], [-17.144, 1.347, 1.905], [-13.335, 1.347, 1.905], [-9.525, 1.347, 1.905], [-3.81, 0.0, 1.905], [0.0, 0.0, 1.905], [-15.24, 0.0, 1.905], [-11.43, 0.0, 1.905], [-7.62, 0.0, 1.905], [-3.81, 4.041, 3.81], [0.0, 4.041, 3.81], [-15.24, 4.041, 3.81], [-11.43, 4.041, 3.81], [-7.62, 4.041, 3.81], [-1.905, 2.694, 3.81], [-17.144, 2.694, 3.81], [-13.335, 2.694, 3.81], [-9.525, 2.694, 3.81], [-5.715, 2.694, 3.81], [-1.88, 1.34, 5.699], [-17.126, 1.358, 5.753], [-13.355, 1.358, 5.753], [-9.551, 1.34, 5.7], [-5.715, 1.337, 5.685], [0.038, -0.006, 5.719], [-15.24, -0.03, 5.762], [-11.468, -0.006, 5.719], [-7.638, 0.016, 5.684], [-3.793, 0.016, 5.684], [-3.793, 4.042, 7.574], [-7.637, 4.042, 7.575], [-11.469, 4.037, 7.639], [-19.011, 4.038, 7.64], [-5.715, 2.731, 7.531], [-15.24, 4.057, 7.728], [-1.87, 2.715, 7.567], [-9.56, 2.714, 7.569], [-13.375, 2.662, 7.704], [-17.106, 2.662, 7.705], [-7.629, 5.426, 9.433], [-3.804, 5.426, 9.432], [-5.716, 1.36, 9.41], [-11.471, 5.393, 9.534], [-19.01, 5.394, 9.536], [-1.884, 1.34, 9.456], [-9.548, 1.341, 9.459], [-13.363, 1.333, 9.654], [-17.118, 1.334, 9.655], [-15.241, 5.289, 9.761], [-5.713, 2.766, 11.221], [-1.929, 2.753, 11.262], [-9.498, 2.751, 11.27], [-7.605, 4.086, 11.338], [-3.823, 4.088, 11.338], [-11.433, 4.011, 11.437], [0.003, 4.012, 11.44], [-13.422, 2.687, 11.56], [-17.056, 2.684, 11.565], [-15.24, 4.064, 11.744], [-5.718, 1.444, 13.149], [-2.038, 1.436, 13.202], [-9.4, 1.431, 13.208], [-3.914, 5.286, 13.312], [-7.519, 5.284, 13.312], [-11.104, 5.171, 13.374], [-0.368, 5.143, 13.389], [-13.47, 1.574, 13.737], [-17.001, 1.582, 13.744], [-15.245, 3.092, 14.601], [-2.384, 3.124, 14.627], [-5.713, 3.114, 14.615], [-9.039, 3.12, 14.63], [-12.267, 3.17, 14.686], [-18.217, 3.171, 14.684], [-15.238, 0.55, 15.186], [-5.71, 0.376, 15.224], [-2.412, 0.395, 15.264], [-9.008, 0.396, 15.267], [-18.236, 0.476, 15.331], [-12.246, 0.476, 15.336], [-4.06, 4.176, 15.748], [-7.364, 4.177, 15.75], [-10.62, 4.203, 15.835], [-0.809, 4.2, 15.845], [-16.688, 4.258, 15.896], [-13.795, 4.256, 15.898], [-5.713, 2.169, 16.658], [-2.477, 2.183, 16.681], [-8.952, 2.184, 16.682], [-15.24, 2.234, 16.723], [-18.349, 2.217, 16.766], [-12.13, 2.221, 16.766], [-4.086, 0.504, 17.278], [-7.343, 0.505, 17.277], [-10.569, 0.524, 17.349], [-0.865, 0.524, 17.352], [-16.724, 0.561, 17.441], [-13.756, 0.562, 17.442], [-13.709, 3.253, 18.102], [-16.772, 3.253, 18.101], [-0.908, 3.239, 18.047], [-4.097, 3.227, 17.966], [-7.332, 3.228, 17.966], [-10.523, 3.241, 18.046], [-15.239, 4.932, 18.834], [-18.362, 4.935, 18.726], [-2.509, 4.927, 18.639], [-5.714, 4.921, 18.571], [-8.921, 4.928, 18.636], [-12.116, 4.935, 18.724], [-13.668, 1.51, 19.61], [-16.811, 1.511, 19.61], [-0.928, 1.491, 19.518], [-4.111, 1.486, 19.432], [-7.318, 1.486, 19.431], [-10.502, 1.492, 19.515], [-15.241, 3.184, 20.278], [-18.406, 3.195, 20.211], [-2.532, 3.188, 20.128], [-5.715, 3.187, 20.057], [-8.899, 3.189, 20.125], [-12.075, 3.195, 20.21], [-15.24, 0.492, 20.973], [-18.423, 0.495, 20.905], [-2.552, 0.501, 20.821], [-5.714, 0.49, 20.751], [-8.879, 0.501, 20.818], [-12.054, 0.495, 20.904], [-13.635, 4.178, 21.597], [-16.844, 4.178, 21.599], [-0.979, 4.185, 21.517], [-4.144, 4.203, 21.423], [-7.285, 4.203, 21.421], [-10.45, 4.184, 21.515], [-15.241, 2.226, 22.457], [-18.448, 2.233, 22.394], [-2.595, 2.24, 22.308], [-5.716, 2.237, 22.196], [-8.837, 2.241, 22.306], [-12.034, 2.232, 22.392], [-13.623, 0.532, 23.061], [-16.858, 0.532, 23.062], [-1.0, 0.546, 22.984], [-4.186, 0.558, 22.929], [-7.248, 0.558, 22.927], [-10.432, 0.545, 22.983]]}, "structure_relaxed_in_r2scan": {"lattice_angstrom": [[0.0, 5.388, 0.0], [-19.049, 0.0, 0.0], [-5.718, -2.701, 41.035]], "species": ["Ni", "Ni", "Ni", "Ni", "Ni", "Ni", "Si", "Si", "Si", "Si", "Si", "Si", "Si", "Si", "Si", "Si", "Si", "Si", "Ni", "Ni", "Ni", "Ni", "Ni", "Ni", "Ni", "Ni", "Ni", "Ni", "Ni", "Ni", "S", "S", "Zn", "Zn", "Zn", "Zn", "S", "S", "S", "S", "Zn", "Zn", "S", "S", "S", "S", "Zn", "Zn", "Zn", "Zn", "S", "S", "S", "S", "Zn", "Zn", "S", "Zn", "Zn", "Zn", "Zn", "Zn", "Zn", "S", "Zn", "S", "S", "S", "S", "S", "S", "S", "S", "S", "Zn", "Zn", "Zn", "Zn", "Zn", "S", "S", "S", "S", "S", "Zn", "Zn", "Zn", "Zn", "Zn", "S", "S", "S", "S", "S", "Zn", "Zn", "Zn", "Zn", "Zn", "S", "S", "S", "S", "S", "Zn", "Zn", "Zn", "Zn", "Zn", "S", "S", "S", "S", "S", "Zn", "Zn", "Zn", "Zn", "Zn", "S", "S", "S", "S", "S", "Zn", "Zn", "Zn", "Zn", "Zn", "S", "S", "S", "S", "S", "Zn", "Zn", "Zn", "Zn", "Zn", "S", "S", "S", "S", "Zn", "S", "Zn", "Zn", "Zn", "Zn", "Zn", "Zn", "S", "Zn", "Zn", "S", "S", "S", "S", "Zn", "Zn", "Zn", "Zn", "S", "S", "S", "S", "Zn", "Zn", "S", "S", "S", "S", "Zn", "Zn", "Zn", "Zn", "S", "S", "Ni", "Ni", "Ni", "Ni", "Ni", "Ni", "Ni", "Ni", "Ni", "Ni", "Ni", "Ni", "Si", "Si", "Si", "Si", "Si", "Si", "Si", "Si", "Si", "Si", "Si", "Si", "Ni", "Ni", "Ni", "Ni", "Ni", "Ni", "Ni", "Ni", "Ni", "Ni", "Ni", "Ni", "Si", "Si", "Si", "Si", "Si", "Si", "Si", "Si", "Si", "Si", "Si", "Si", "Ni", "Ni", "Ni", "Ni", "Ni", "Ni", "Ni", "Ni", "Ni", "Ni", "Ni", "Ni", "Si", "Si", "Si", "Si", "Si", "Si", "Si", "Si", "Si", "Si", "Si", "Si", "Ni", "Ni", "Ni", "Ni", "Ni", "Ni"], "cartesian_positions_angstrom": [[-17.526, 0.582, -17.461], [-1.52, 0.582, -17.462], [-4.646, 0.543, -17.356], [-14.399, 0.543, -17.355], [-11.155, 0.521, -17.266], [-7.889, 0.521, -17.266], [-15.933, 2.237, -16.761], [-3.113, 2.237, -16.762], [0.002, 2.232, -16.76], [-12.768, 2.188, -16.68], [-6.276, 2.188, -16.68], [-9.522, 2.176, -16.646], [-1.439, 4.27, -15.942], [-17.608, 4.269, -15.94], [-4.583, 4.211, -15.847], [-14.462, 4.212, -15.845], [-11.186, 4.19, -15.74], [-7.858, 4.19, -15.74], [-16.084, 0.486, -15.319], [-2.962, 0.486, -15.318], [-12.854, 0.384, -15.266], [-6.189, 0.383, -15.266], [-9.522, 0.364, -15.228], [0.002, 0.562, -15.219], [-16.122, 3.192, -14.7], [-2.922, 3.192, -14.701], [-6.172, 3.154, -14.637], [-12.872, 3.154, -14.638], [-9.522, 3.151, -14.618], [-0.002, 3.103, -14.648], [-1.764, 1.582, -13.712], [-17.278, 1.582, -13.711], [-4.189, 5.146, -13.402], [-14.866, 5.152, -13.397], [-11.326, 5.298, -13.332], [-7.72, 5.298, -13.332], [-13.202, 1.458, -13.226], [-5.845, 1.458, -13.225], [-9.523, 1.456, -13.185], [0.002, 4.069, -11.708], [-1.823, 2.694, -11.56], [-17.223, 2.693, -11.559], [-3.811, 4.027, -11.43], [-15.236, 4.026, -11.428], [-7.635, 4.103, -11.332], [-11.411, 4.103, -11.333], [-13.299, 2.761, -11.279], [-5.746, 2.762, -11.279], [-9.523, 2.773, -11.25], [0.001, 5.299, -9.748], [-1.878, 1.342, -9.636], [-17.169, 1.342, -9.635], [-13.352, 1.353, -9.458], [-5.695, 1.353, -9.458], [-3.774, 5.406, -9.54], [-15.274, 5.405, -9.539], [-9.524, 1.375, -9.419], [-7.615, 5.44, -9.441], [-11.433, 5.44, -9.441], [-17.18, 2.668, -7.7], [-1.868, 2.668, -7.701], [-13.366, 2.72, -7.575], [-5.682, 2.721, -7.575], [0.001, 4.059, -7.714], [-9.524, 2.737, -7.541], [-3.773, 4.044, -7.636], [-15.275, 4.044, -7.635], [-7.604, 4.05, -7.574], [-11.444, 4.05, -7.574], [-13.358, 1.343, -5.699], [-9.524, 1.341, -5.686], [-5.691, 1.344, -5.699], [-1.887, 1.359, -5.746], [-17.162, 1.359, -5.746], [-11.446, 0.019, -5.69], [-7.603, 0.019, -5.69], [-3.774, -0.003, -5.724], [0.0, -0.026, -5.762], [-15.275, -0.003, -5.724], [-11.43, 4.041, -3.81], [-7.62, 4.041, -3.81], [-3.81, 4.041, -3.81], [0.0, 4.041, -3.81], [-15.24, 4.041, -3.81], [-9.525, 2.694, -3.81], [-5.715, 2.694, -3.81], [-1.905, 2.694, -3.81], [-17.144, 2.694, -3.81], [-13.335, 2.694, -3.81], [-9.525, 1.347, -1.905], [-5.715, 1.347, -1.905], [-1.905, 1.347, -1.905], [-17.144, 1.347, -1.905], [-13.335, 1.347, -1.905], [-7.62, 0.0, -1.905], [-3.81, 0.0, -1.905], [0.0, 0.0, -1.905], [-15.24, 0.0, -1.905], [-11.43, 0.0, -1.905], [-7.62, 4.041, 0.0], [-3.81, 4.041, 0.0], [0.0, 4.041, 0.0], [-15.24, 4.041, 0.0], [-11.43, 4.041, 0.0], [-5.715, 2.694, 0.0], [-1.905, 2.694, 0.0], [-17.144, 2.694, 0.0], [-13.335, 2.694, 0.0], [-9.525, 2.694, 0.0], [-5.715, 1.347, 1.905], [-1.905, 1.347, 1.905], [-17.144, 1.347, 1.905], [-13.335, 1.347, 1.905], [-9.525, 1.347, 1.905], [-3.81, 0.0, 1.905], [0.0, 0.0, 1.905], [-15.24, 0.0, 1.905], [-11.43, 0.0, 1.905], [-7.62, 0.0, 1.905], [-3.81, 4.041, 3.81], [0.0, 4.041, 3.81], [-15.24, 4.041, 3.81], [-11.43, 4.041, 3.81], [-7.62, 4.041, 3.81], [-1.905, 2.694, 3.81], [-17.144, 2.694, 3.81], [-13.335, 2.694, 3.81], [-9.525, 2.694, 3.81], [-5.715, 2.694, 3.81], [-1.882, 1.341, 5.697], [-17.127, 1.357, 5.745], [-13.353, 1.357, 5.745], [-9.549, 1.341, 5.698], [-5.715, 1.338, 5.685], [0.036, -0.005, 5.724], [-15.24, -0.028, 5.763], [-11.466, -0.005, 5.724], [-7.637, 0.018, 5.69], [-3.794, 0.018, 5.69], [-3.795, 4.045, 7.571], [-7.636, 4.045, 7.572], [-11.467, 4.04, 7.633], [-19.013, 4.04, 7.634], [-5.716, 2.733, 7.539], [-15.241, 4.055, 7.712], [-1.873, 2.717, 7.573], [-9.558, 2.716, 7.573], [-13.372, 2.664, 7.7], [-17.109, 2.664, 7.701], [-7.626, 5.434, 9.438], [-3.807, 5.433, 9.438], [-5.716, 1.368, 9.415], [-11.466, 5.4, 9.536], [-19.015, 5.399, 9.539], [-1.887, 1.345, 9.453], [-9.545, 1.346, 9.454], [-13.362, 1.335, 9.632], [-17.12, 1.336, 9.635], [-15.241, 5.293, 9.747], [-5.715, 2.764, 11.245], [-1.938, 2.753, 11.274], [-9.492, 2.753, 11.277], [-7.604, 4.094, 11.327], [-3.827, 4.094, 11.327], [-11.428, 4.018, 11.423], [-0.002, 4.018, 11.427], [-13.416, 2.685, 11.556], [-17.064, 2.685, 11.56], [-15.24, 4.062, 11.706], [-5.718, 1.445, 13.178], [-2.041, 1.448, 13.218], [-9.396, 1.446, 13.22], [-3.915, 5.287, 13.326], [-7.52, 5.286, 13.326], [-11.063, 5.144, 13.391], [-0.394, 5.128, 13.4], [-13.471, 1.569, 13.705], [-17.003, 1.571, 13.71], [-15.246, 3.092, 14.642], [-2.365, 3.144, 14.63], [-5.716, 3.139, 14.612], [-9.064, 3.142, 14.631], [-12.316, 3.18, 14.694], [-18.164, 3.18, 14.695], [-15.24, 0.552, 15.213], [-5.716, 0.355, 15.221], [-2.381, 0.373, 15.259], [-9.046, 0.374, 15.26], [-18.206, 0.476, 15.312], [-12.278, 0.474, 15.314], [-4.052, 4.18, 15.733], [-7.379, 4.18, 15.734], [-10.655, 4.202, 15.838], [-0.775, 4.2, 15.841], [-16.682, 4.26, 15.935], [-13.802, 4.257, 15.934], [-5.715, 2.166, 16.64], [-2.47, 2.178, 16.673], [-8.961, 2.178, 16.674], [-15.241, 2.223, 16.755], [-18.356, 2.226, 16.756], [-12.126, 2.226, 16.755], [-4.082, 0.511, 17.259], [-7.348, 0.511, 17.259], [-10.591, 0.532, 17.348], [-0.84, 0.532, 17.349], [-16.762, 0.572, 17.456], [-13.721, 0.571, 17.455], [-13.697, 3.242, 18.119], [-16.785, 3.242, 18.12], [-0.902, 3.238, 18.055], [-4.097, 3.225, 17.958], [-7.334, 3.225, 17.958], [-10.53, 3.238, 18.054], [-15.241, 4.937, 18.833], [-18.374, 4.927, 18.759], [-2.502, 4.924, 18.623], [-5.715, 4.917, 18.562], [-8.93, 4.925, 18.622], [-12.108, 4.927, 18.756], [-13.673, 1.499, 19.628], [-16.809, 1.499, 19.629], [-0.924, 1.491, 19.517], [-4.111, 1.488, 19.419], [-7.32, 1.488, 19.419], [-10.508, 1.491, 19.516], [-15.24, 3.18, 20.293], [-18.4, 3.181, 20.231], [-2.524, 3.182, 20.115], [-5.716, 3.176, 20.042], [-8.907, 3.182, 20.113], [-12.082, 3.182, 20.23], [-15.24, 0.483, 20.986], [-18.433, 0.489, 20.915], [-2.558, 0.488, 20.798], [-5.715, 0.487, 20.735], [-8.874, 0.488, 20.797], [-12.049, 0.489, 20.913], [-13.636, 4.182, 21.609], [-16.845, 4.182, 21.609], [-0.984, 4.186, 21.512], [-4.148, 4.193, 21.4], [-7.284, 4.194, 21.399], [-10.448, 4.186, 21.51], [-15.24, 2.224, 22.467], [-18.455, 2.231, 22.406], [-2.584, 2.234, 22.272], [-5.716, 2.244, 22.196], [-8.849, 2.234, 22.27], [-12.026, 2.231, 22.405], [-13.621, 0.532, 23.07], [-16.859, 0.532, 23.07], [-1.006, 0.545, 22.974], [-4.173, 0.549, 22.909], [-7.259, 0.549, 22.908], [-10.427, 0.545, 22.973]]}}, {"contact_face": "(010)", "contact_strains_percent": [5.5, 2.6], "area_angstrom2": 61.6, "formula": "Ni40S40Si39Zn39", "electron_barrier_eV": 1.55, "hole_barrier_eV": 1.81, "interface_energy_J_per_m2": 1.6, "rough_electron_barriers_at_the_semiconductors_upper_and_lower_faces_from_the_field_in_its_middle_eV": [1.68, 1.42], "k_mesh": [6, 2, 1], "largest_force_eV_per_angstrom": 0.052, "relaxation_settled": true, "thickest_mixed_layer_angstrom": 0.0, "contact_atoms": 79, "contact_atoms_over_3.6_angstrom_from_the_semiconductors": 58, "structure_from_the_learned_potential": {"lattice_angstrom": [[0.0, 5.388, 0.0], [-11.43, 0.0, 0.0], [2.695, 1.383, 41.144]], "species": ["Si", "Si", "Si", "Si", "Ni", "Ni", "Ni", "Ni", "Ni", "Ni", "Si", "Ni", "Ni", "Si", "Si", "Si", "Ni", "Si", "Ni", "Si", "Ni", "Si", "Ni", "Zn", "S", "S", "Zn", "Zn", "S", "S", "Zn", "S", "S", "Zn", "Zn", "Zn", "Zn", "Zn", "S", "S", "S", "S", "S", "S", "Zn", "Zn", "Zn", "S", "S", "S", "Zn", "Zn", "Zn", "S", "S", "S", "Zn", "Zn", "Zn", "S", "S", "S", "Zn", "Zn", "Zn", "S", "S", "S", "Zn", "Zn", "Zn", "S", "S", "S", "Zn", "Zn", "Zn", "S", "S", "S", "Zn", "Zn", "Zn", "S", "S", "S", "Zn", "Zn", "Zn", "S", "Zn", "Zn", "Zn", "S", "S", "Zn", "S", "S", "Zn", "S", "Zn", "S", "Si", "Ni", "Ni", "Si", "Ni", "Ni", "Si", "Si", "Si", "Ni", "Ni", "Si", "Si", "Si", "Ni", "Ni", "Ni", "Ni", "Si", "Si", "Ni", "Ni", "Si", "Si", "Si", "Si", "Ni", "Ni", "Ni", "Ni", "Si", "Si", "Si", "Si", "Si", "Si", "Ni", "Ni", "Ni", "Ni", "Si", "Si", "Ni", "Ni", "Ni", "Ni", "Si", "Si", "Si", "Si", "Si", "Si", "Ni", "Ni", "Ni", "Ni"], "cartesian_positions_angstrom": [[-10.805, 4.08, -16.457], [-7.151, 1.41, -16.465], [-1.441, 1.385, -16.449], [-5.07, 4.105, -16.377], [-3.613, 2.351, -16.478], [-8.643, 5.041, -16.481], [-9.311, 2.343, -16.398], [-2.907, 5.033, -16.394], [-6.46, 5.214, -14.983], [-5.744, 2.401, -14.963], [-7.831, 3.437, -14.899], [-0.103, 2.377, -14.881], [-0.759, 5.054, -14.876], [-2.255, 3.306, -14.874], [-10.035, 0.582, -14.845], [-4.28, 0.693, -14.794], [-9.314, 2.322, -13.698], [-1.564, 1.311, -13.448], [-2.928, 4.936, -13.441], [-7.188, 1.444, -13.437], [-8.59, 5.01, -13.387], [-10.744, 4.032, -13.378], [-3.591, 2.355, -13.34], [-5.856, 2.654, -11.756], [-3.831, 3.982, -11.623], [-7.63, 4.214, -11.422], [-1.912, 2.547, -11.374], [-9.356, 2.694, -11.27], [-0.031, 3.951, -11.275], [-5.685, 1.422, -9.657], [-3.876, 5.367, -9.591], [-1.949, 1.29, -9.468], [-9.501, 1.329, -9.451], [-7.549, 5.439, -9.496], [0.001, 5.448, -9.458], [-5.705, 2.669, -7.675], [-1.93, 2.693, -7.597], [-9.508, 2.724, -7.581], [-3.824, 4.047, -7.667], [-7.592, 4.049, -7.624], [-0.009, 4.032, -7.611], [-1.914, 1.342, -5.708], [-9.519, 1.343, -5.708], [-5.709, 1.358, -5.739], [-11.431, 0.005, -5.704], [-7.604, -0.001, -5.711], [-3.822, -0.009, -5.727], [-11.43, 4.041, -3.81], [-7.62, 4.041, -3.81], [-3.81, 4.041, -3.81], [-9.525, 2.694, -3.81], [-5.715, 2.694, -3.81], [-1.905, 2.694, -3.81], [-9.525, 1.347, -1.905], [-5.715, 1.347, -1.905], [-1.905, 1.347, -1.905], [-7.62, 0.0, -1.905], [-3.81, 0.0, -1.905], [-11.43, 0.0, -1.905], [-7.62, 4.041, 0.0], [-3.81, 4.041, 0.0], [-11.43, 4.041, 0.0], [-5.715, 2.694, 0.0], [-1.905, 2.694, 0.0], [-9.525, 2.694, 0.0], [-5.715, 1.347, 1.905], [-1.905, 1.347, 1.905], [-9.525, 1.347, 1.905], [-3.81, 0.0, 1.905], [-11.43, 0.0, 1.905], [-7.62, 0.0, 1.905], [-3.81, 4.041, 3.81], [-11.43, 4.041, 3.81], [-7.62, 4.041, 3.81], [-1.905, 2.694, 3.81], [-9.525, 2.694, 3.81], [-5.715, 2.694, 3.81], [-1.892, 1.345, 5.723], [-9.531, 1.355, 5.741], [-5.716, 1.319, 5.662], [-11.422, -0.014, 5.733], [-7.638, -0.006, 5.723], [-3.794, -0.002, 5.715], [-3.794, 4.035, 7.62], [-7.633, 4.038, 7.637], [-11.422, 4.037, 7.669], [-5.718, 2.705, 7.51], [-1.895, 2.682, 7.635], [-9.52, 2.676, 7.675], [-5.728, 1.293, 9.338], [-3.778, 5.407, 9.527], [-11.401, 5.39, 9.57], [-7.659, 5.356, 9.587], [-1.868, 1.341, 9.557], [-9.53, 1.343, 9.623], [-5.72, 2.867, 10.997], [-3.777, 4.012, 11.404], [-7.662, 3.986, 11.475], [-1.886, 2.643, 11.469], [-11.394, 4.041, 11.504], [-9.51, 2.502, 11.654], [-5.788, 1.096, 12.66], [-10.854, 4.789, 13.58], [-8.667, 3.783, 13.705], [-3.255, 3.854, 13.743], [-1.768, 2.037, 13.777], [-9.413, 1.125, 13.897], [-3.89, 1.185, 13.973], [-7.31, 1.967, 14.015], [-5.267, 4.812, 14.081], [-10.183, 2.838, 15.133], [-0.24, 1.036, 15.145], [-0.907, 3.75, 15.164], [-2.41, 5.447, 15.218], [-8.081, 5.4, 15.305], [-4.393, 2.791, 15.419], [-6.617, 3.678, 15.412], [-5.912, 1.057, 15.689], [-9.529, 1.094, 16.785], [-8.839, 3.794, 16.874], [-1.516, 2.043, 16.815], [-11.02, 4.742, 16.805], [-3.696, 1.08, 16.929], [-3.014, 3.797, 16.959], [-5.195, 4.705, 16.998], [-7.404, 2.061, 17.006], [-4.431, 2.762, 18.473], [-10.166, 2.77, 18.43], [-0.888, 3.734, 18.438], [-6.645, 3.747, 18.498], [-0.193, 1.039, 18.443], [-5.942, 1.036, 18.444], [-2.341, 5.492, 18.469], [-8.188, 5.473, 18.435], [-1.56, 2.051, 20.016], [-7.316, 2.025, 20.017], [-10.975, 4.73, 20.02], [-5.24, 4.751, 20.025], [-3.056, 3.782, 20.018], [-8.801, 3.776, 20.006], [-3.752, 1.091, 20.015], [-9.497, 1.087, 20.052], [-4.429, 2.776, 21.588], [-10.162, 2.79, 21.588], [-0.909, 3.738, 21.603], [-6.624, 3.733, 21.553], [-0.209, 1.044, 21.579], [-5.927, 1.044, 21.594], [-2.392, 5.481, 21.595], [-8.11, 5.465, 21.584], [-1.577, 2.025, 23.163], [-7.301, 2.061, 23.143], [-10.97, 4.75, 23.149], [-5.263, 4.727, 23.153], [-3.064, 3.786, 23.142], [-8.785, 3.78, 23.154], [-3.758, 1.08, 23.172], [-9.485, 1.09, 23.135]]}, "structure_relaxed_in_r2scan": {"lattice_angstrom": [[0.0, 5.388, 0.0], [-11.43, 0.0, 0.0], [2.699, 1.379, 41.139]], "species": ["Si", "Si", "Si", "Si", "Ni", "Ni", "Ni", "Ni", "Ni", "Ni", "Si", "Ni", "Ni", "Si", "Si", "Si", "Ni", "Si", "Ni", "Si", "Ni", "Si", "Ni", "Zn", "S", "S", "Zn", "Zn", "S", "S", "Zn", "S", "S", "Zn", "Zn", "Zn", "Zn", "Zn", "S", "S", "S", "S", "S", "S", "Zn", "Zn", "Zn", "S", "S", "S", "Zn", "Zn", "Zn", "S", "S", "S", "Zn", "Zn", "Zn", "S", "S", "S", "Zn", "Zn", "Zn", "S", "S", "S", "Zn", "Zn", "Zn", "S", "S", "S", "Zn", "Zn", "Zn", "S", "S", "S", "Zn", "Zn", "Zn", "S", "S", "S", "Zn", "Zn", "Zn", "S", "Zn", "Zn", "Zn", "S", "S", "Zn", "S", "S", "Zn", "S", "Zn", "S", "Si", "Ni", "Ni", "Si", "Ni", "Ni", "Si", "Si", "Si", "Ni", "Ni", "Si", "Si", "Si", "Ni", "Ni", "Ni", "Ni", "Si", "Si", "Ni", "Ni", "Si", "Si", "Si", "Si", "Ni", "Ni", "Ni", "Ni", "Si", "Si", "Si", "Si", "Si", "Si", "Ni", "Ni", "Ni", "Ni", "Si", "Si", "Ni", "Ni", "Ni", "Ni", "Si", "Si", "Si", "Si", "Si", "Si", "Ni", "Ni", "Ni", "Ni"], "cartesian_positions_angstrom": [[-10.832, 4.083, -16.456], [-7.188, 1.418, -16.491], [-1.407, 1.39, -16.456], [-5.045, 4.122, -16.39], [-3.597, 2.353, -16.488], [-8.671, 5.038, -16.489], [-9.327, 2.345, -16.386], [-2.894, 5.044, -16.404], [-6.471, 5.227, -15.043], [-5.753, 2.414, -15.062], [-7.826, 3.443, -14.895], [-0.102, 2.382, -14.862], [-0.758, 5.055, -14.856], [-2.245, 3.303, -14.864], [-10.043, 0.588, -14.821], [-4.313, 0.709, -14.833], [-9.294, 2.33, -13.698], [-1.533, 1.281, -13.405], [-2.974, 4.961, -13.495], [-7.145, 1.43, -13.449], [-8.575, 5.009, -13.396], [-10.736, 4.035, -13.346], [-3.572, 2.324, -13.333], [-5.858, 2.642, -11.748], [-3.83, 3.986, -11.666], [-7.63, 4.202, -11.398], [-1.917, 2.566, -11.36], [-9.34, 2.659, -11.284], [-0.014, 3.937, -11.236], [-5.686, 1.416, -9.64], [-3.876, 5.354, -9.613], [-1.953, 1.29, -9.459], [-9.5, 1.324, -9.44], [-7.551, 5.428, -9.482], [0.005, 5.451, -9.45], [-5.701, 2.669, -7.672], [-1.931, 2.699, -7.595], [-9.51, 2.727, -7.583], [-3.822, 4.05, -7.669], [-7.592, 4.044, -7.605], [-0.012, 4.032, -7.596], [-1.915, 1.343, -5.706], [-9.519, 1.344, -5.705], [-5.707, 1.356, -5.734], [-11.432, 0.008, -5.703], [-7.604, 0.003, -5.708], [-3.821, -0.01, -5.731], [-11.43, 4.041, -3.81], [-7.62, 4.041, -3.81], [-3.81, 4.041, -3.81], [-9.525, 2.694, -3.81], [-5.715, 2.694, -3.81], [-1.905, 2.694, -3.81], [-9.525, 1.347, -1.905], [-5.715, 1.347, -1.905], [-1.905, 1.347, -1.905], [-7.62, 0.0, -1.905], [-3.81, 0.0, -1.905], [-11.43, 0.0, -1.905], [-7.62, 4.041, 0.0], [-3.81, 4.041, 0.0], [-11.43, 4.041, 0.0], [-5.715, 2.694, 0.0], [-1.905, 2.694, 0.0], [-9.525, 2.694, 0.0], [-5.715, 1.347, 1.905], [-1.905, 1.347, 1.905], [-9.525, 1.347, 1.905], [-3.81, 0.0, 1.905], [-11.43, 0.0, 1.905], [-7.62, 0.0, 1.905], [-3.81, 4.041, 3.81], [-11.43, 4.041, 3.81], [-7.62, 4.041, 3.81], [-1.905, 2.694, 3.81], [-9.525, 2.694, 3.81], [-5.715, 2.694, 3.81], [-1.887, 1.342, 5.713], [-9.526, 1.355, 5.739], [-5.714, 1.319, 5.659], [-11.416, -0.014, 5.737], [-7.636, -0.006, 5.723], [-3.791, -0.0, 5.713], [-3.789, 4.028, 7.597], [-7.621, 4.034, 7.62], [-11.411, 4.033, 7.662], [-5.71, 2.704, 7.511], [-1.889, 2.687, 7.621], [-9.509, 2.677, 7.679], [-5.711, 1.278, 9.329], [-3.761, 5.391, 9.519], [-11.382, 5.387, 9.565], [-7.654, 5.352, 9.578], [-1.853, 1.328, 9.517], [-9.518, 1.345, 9.616], [-5.694, 2.865, 10.986], [-3.751, 4.002, 11.375], [-7.648, 3.976, 11.44], [-1.874, 2.628, 11.428], [-11.373, 4.039, 11.503], [-9.469, 2.474, 11.677], [-5.781, 1.124, 12.688], [-10.844, 4.792, 13.569], [-8.675, 3.796, 13.714], [-3.286, 3.86, 13.817], [-1.802, 2.051, 13.748], [-9.42, 1.132, 13.923], [-3.924, 1.189, 14.03], [-7.312, 1.981, 14.044], [-5.29, 4.812, 14.115], [-10.171, 2.852, 15.148], [-0.253, 1.05, 15.148], [-0.898, 3.74, 15.167], [-2.398, 5.451, 15.209], [-8.095, 5.396, 15.316], [-4.434, 2.805, 15.443], [-6.642, 3.686, 15.456], [-5.936, 1.052, 15.726], [-9.549, 1.115, 16.769], [-8.85, 3.817, 16.926], [-1.518, 2.045, 16.825], [-11.033, 4.753, 16.811], [-3.698, 1.083, 16.914], [-3.018, 3.798, 16.969], [-5.204, 4.703, 17.022], [-7.421, 2.081, 17.031], [-4.424, 2.752, 18.483], [-10.183, 2.762, 18.441], [-0.898, 3.738, 18.462], [-6.641, 3.75, 18.555], [-0.201, 1.031, 18.446], [-5.948, 1.036, 18.45], [-2.356, 5.499, 18.465], [-8.195, 5.493, 18.44], [-1.561, 2.049, 20.022], [-7.32, 2.023, 20.026], [-10.981, 4.741, 20.029], [-5.223, 4.766, 20.03], [-3.051, 3.79, 20.03], [-8.809, 3.787, 19.993], [-3.751, 1.102, 20.033], [-9.504, 1.098, 20.076], [-4.433, 2.777, 21.592], [-10.167, 2.799, 21.575], [-0.91, 3.729, 21.601], [-6.626, 3.727, 21.511], [-0.216, 1.046, 21.597], [-5.923, 1.042, 21.605], [-2.393, 5.482, 21.608], [-8.099, 5.466, 21.576], [-1.582, 2.043, 23.171], [-7.306, 2.072, 23.137], [-10.958, 4.748, 23.138], [-5.284, 4.73, 23.142], [-3.074, 3.804, 23.132], [-8.774, 3.793, 23.116], [-3.762, 1.087, 23.187], [-9.487, 1.098, 23.103]]}}, {"contact_face": "(010)", "contact_strains_percent": [-0.5, -3.2], "area_angstrom2": 82.1, "formula": "Ni54S52Si53Zn45", "electron_barrier_eV": 1.82, "hole_barrier_eV": 1.54, "interface_energy_J_per_m2": 1.67, "k_mesh": [6, 2, 1], "largest_force_eV_per_angstrom": 0.061, "relaxation_settled": true, "thickest_mixed_layer_angstrom": 0.0, "contact_atoms": 107, "contact_atoms_over_3.6_angstrom_from_the_semiconductors": 70, "structure_from_the_learned_potential": {"lattice_angstrom": [[0.0, 5.388, 0.0], [-15.24, 0.0, 0.0], [6.406, -0.215, 39.245]], "species": ["Ni", "Ni", "Si", "Si", "Si", "Ni", "Si", "Ni", "Si", "Ni", "Si", "Ni", "Si", "Ni", "Ni", "Si", "Ni", "Si", "Si", "Ni", "Si", "Ni", "S", "Ni", "S", "S", "S", "S", "S", "S", "S", "Zn", "Zn", "Zn", "Zn", "Zn", "Zn", "Zn", "Zn", "S", "S", "S", "S", "S", "S", "S", "S", "Zn", "Zn", "Zn", "Zn", "S", "S", "S", "S", "Zn", "Zn", "Zn", "Zn", "S", "S", "S", "S", "Zn", "Zn", "Zn", "Zn", "S", "S", "S", "S", "Zn", "Zn", "Zn", "Zn", "S", "S", "S", "S", "Zn", "Zn", "Zn", "Zn", "S", "S", "S", "S", "Zn", "Zn", "Zn", "Zn", "S", "S", "S", "S", "Zn", "Zn", "Zn", "Zn", "S", "S", "S", "Zn", "S", "Zn", "Zn", "Zn", "Zn", "S", "Zn", "Zn", "Zn", "S", "S", "S", "Zn", "S", "S", "S", "S", "Si", "Ni", "Ni", "Ni", "Ni", "Si", "Si", "Si", "Si", "Si", "Ni", "Ni", "Ni", "Si", "Ni", "Ni", "Si", "Si", "Si", "Si", "Ni", "Si", "Ni", "Ni", "Si", "Si", "Si", "Ni", "Ni", "Ni", "Si", "Si", "Si", "Ni", "Ni", "Ni", "Ni", "Ni", "Ni", "Si", "Si", "Si", "Si", "Si", "Si", "Ni", "Ni", "Ni", "Si", "Si", "Si", "Ni", "Ni", "Ni", "Si", "Si", "Si", "Ni", "Ni", "Ni", "Ni", "Ni", "Ni", "Si", "Si", "Si", "Si", "Si", "Si", "Ni", "Ni", "Ni", "Si", "Si", "Si", "Ni", "Ni", "Ni", "Si", "Si", "Si", "Ni", "Ni", "Ni"], "cartesian_positions_angstrom": [[-14.646, 4.246, -14.456], [-4.446, 4.281, -14.42], [-6.115, 2.782, -14.324], [-11.188, 2.714, -14.303], [-13.804, 1.019, -14.328], [-12.126, 4.881, -14.304], [-1.055, 2.692, -14.271], [-9.524, 4.241, -14.233], [-8.726, 1.045, -14.202], [-1.91, 4.929, -14.231], [-3.539, 1.09, -14.208], [-7.024, 4.893, -14.169], [-5.367, 5.583, -12.728], [-7.114, 1.646, -12.704], [-12.286, 1.551, -12.757], [-0.288, 5.555, -12.73], [-4.603, 2.297, -12.677], [-10.632, 5.455, -12.65], [-2.872, 3.711, -12.662], [-14.699, 2.276, -12.679], [-12.881, 3.722, -12.526], [-9.738, 2.158, -12.494], [-8.036, 3.616, -12.446], [-1.99, 1.649, -12.436], [-14.731, 4.115, -11.28], [-4.514, 4.185, -11.236], [-11.16, 4.007, -11.068], [-1.918, 1.317, -9.873], [-9.51, 1.421, -9.614], [-13.285, 1.458, -9.617], [-5.757, 1.46, -9.575], [-3.864, 0.188, -9.329], [-15.169, 0.201, -9.318], [-11.426, 0.18, -9.249], [-7.63, 0.324, -9.085], [-1.903, 2.657, -7.835], [-9.55, 2.697, -7.673], [-13.327, 2.702, -7.666], [-5.699, 2.707, -7.639], [-0.021, 4.037, -7.63], [-3.779, 4.038, -7.623], [-7.626, 4.031, -7.576], [-11.432, 4.053, -7.525], [-13.354, 1.359, -5.729], [-9.52, 1.367, -5.728], [-5.699, 1.349, -5.721], [-1.902, 1.386, -5.803], [-11.436, 0.039, -5.664], [-7.618, 0.019, -5.68], [-3.778, 0.005, -5.706], [-0.022, -0.0, -5.711], [-11.43, 4.041, -3.81], [-7.62, 4.041, -3.81], [-3.81, 4.041, -3.81], [0.0, 4.041, -3.81], [-9.525, 2.694, -3.81], [-5.715, 2.694, -3.81], [-1.905, 2.694, -3.81], [-13.335, 2.694, -3.81], [-9.525, 1.347, -1.905], [-5.715, 1.347, -1.905], [-1.905, 1.347, -1.905], [-13.335, 1.347, -1.905], [-7.62, 0.0, -1.905], [-3.81, 0.0, -1.905], [0.0, 0.0, -1.905], [-11.43, 0.0, -1.905], [-7.62, 4.041, 0.0], [-3.81, 4.041, 0.0], [0.0, 4.041, 0.0], [-11.43, 4.041, 0.0], [-5.715, 2.694, 0.0], [-1.905, 2.694, 0.0], [-13.335, 2.694, 0.0], [-9.525, 2.694, 0.0], [-5.715, 1.347, 1.905], [-1.905, 1.347, 1.905], [-13.335, 1.347, 1.905], [-9.525, 1.347, 1.905], [-3.81, 0.0, 1.905], [0.0, 0.0, 1.905], [-11.43, 0.0, 1.905], [-7.62, 0.0, 1.905], [-3.81, 4.041, 3.81], [0.0, 4.041, 3.81], [-11.43, 4.041, 3.81], [-7.62, 4.041, 3.81], [-1.905, 2.694, 3.81], [-13.335, 2.694, 3.81], [-9.525, 2.694, 3.81], [-5.715, 2.694, 3.81], [-1.927, 1.358, 5.741], [-13.361, 1.354, 5.707], [-9.501, 1.321, 5.67], [-5.691, 1.378, 5.793], [-0.031, 0.006, 5.707], [-11.455, 0.035, 5.666], [-7.559, 0.003, 5.706], [-3.813, -0.027, 5.751], [-11.462, 4.012, 7.519], [-0.029, 4.055, 7.6], [-7.562, 4.036, 7.633], [-9.503, 2.78, 7.467], [-3.814, 4.007, 7.682], [-13.403, 2.673, 7.643], [-1.893, 2.64, 7.729], [-5.681, 2.605, 7.841], [-11.586, 0.169, 9.167], [-9.557, 1.365, 9.294], [-7.55, 5.538, 9.379], [-3.73, 5.515, 9.421], [0.01, 5.525, 9.4], [-13.357, 1.469, 9.594], [-1.873, 1.402, 9.682], [-5.678, 1.33, 9.871], [-9.929, 2.616, 11.154], [-14.957, 3.936, 11.285], [-7.999, 4.13, 11.404], [-11.265, 4.744, 11.419], [-3.261, 3.961, 11.533], [-1.39, 3.523, 12.771], [-5.777, 1.406, 12.92], [-13.54, 1.955, 12.951], [-10.852, 1.231, 12.945], [-3.228, 2.091, 12.986], [-14.385, 5.222, 12.977], [-4.04, 5.349, 13.038], [-9.023, 5.318, 13.052], [-11.77, 3.341, 13.03], [-6.612, 3.472, 13.074], [-8.349, 2.064, 13.081], [-0.801, 1.359, 13.111], [-5.633, 4.719, 14.603], [-12.46, 0.797, 14.581], [-13.318, 4.027, 14.597], [-0.664, 4.674, 14.618], [-4.767, 2.502, 14.646], [-7.287, 0.843, 14.632], [-2.338, 0.834, 14.654], [-9.928, 2.522, 14.646], [-10.749, 4.673, 14.656], [-14.989, 2.53, 14.667], [-8.21, 4.042, 14.74], [-3.14, 4.056, 14.778], [-9.178, 5.241, 16.398], [-14.271, 5.187, 16.34], [-4.115, 5.238, 16.415], [-5.779, 1.345, 16.372], [-10.878, 1.324, 16.359], [-0.709, 1.316, 16.356], [-6.598, 3.532, 16.372], [-11.737, 3.508, 16.359], [-1.537, 3.509, 16.393], [-8.309, 2.016, 16.356], [-13.404, 1.989, 16.332], [-3.242, 2.015, 16.403], [-8.227, 4.023, 18.083], [-13.314, 4.019, 18.082], [-3.142, 4.025, 18.09], [-7.373, 0.825, 18.087], [-12.474, 0.814, 18.074], [-2.278, 0.818, 18.104], [-9.917, 2.518, 18.073], [-14.992, 2.504, 18.076], [-4.835, 2.525, 18.107], [-10.781, 4.698, 18.077], [-0.598, 4.698, 18.101], [-5.689, 4.709, 18.113], [-9.18, 5.212, 19.793], [-14.252, 5.201, 19.819], [-4.08, 5.212, 19.811], [-5.775, 1.326, 19.817], [-10.874, 1.326, 19.782], [-0.698, 1.328, 19.814], [-6.639, 3.502, 19.813], [-11.739, 3.508, 19.796], [-1.55, 3.507, 19.809], [-8.327, 2.007, 19.798], [-13.416, 2.005, 19.802], [-3.235, 2.007, 19.816], [-8.236, 4.017, 21.518], [-13.315, 4.029, 21.557], [-3.132, 4.02, 21.527], [-7.367, 0.806, 21.508], [-12.46, 0.824, 21.511], [-2.286, 0.819, 21.537], [-9.933, 2.516, 21.499], [-15.0, 2.513, 21.545], [-4.813, 2.51, 21.534], [-10.782, 4.703, 21.494], [-0.607, 4.702, 21.53], [-5.675, 4.695, 21.514], [-9.218, 5.237, 23.186], [-14.302, 5.254, 23.243], [-4.072, 5.18, 23.268], [-5.765, 1.301, 23.242], [-10.882, 1.333, 23.236], [-0.727, 1.346, 23.288], [-6.613, 3.476, 23.199], [-11.67, 3.52, 23.235], [-1.555, 3.547, 23.271], [-8.332, 2.004, 23.202], [-13.388, 2.012, 23.24], [-3.223, 1.995, 23.272]]}, "structure_relaxed_in_r2scan": {"lattice_angstrom": [[0.0, 5.388, 0.0], [-15.24, 0.0, 0.0], [6.416, -0.204, 39.252]], "species": ["Ni", "Ni", "Si", "Si", "Si", "Ni", "Si", "Ni", "Si", "Ni", "Si", "Ni", "Si", "Ni", "Ni", "Si", "Ni", "Si", "Si", "Ni", "Si", "Ni", "S", "Ni", "S", "S", "S", "S", "S", "S", "S", "Zn", "Zn", "Zn", "Zn", "Zn", "Zn", "Zn", "Zn", "S", "S", "S", "S", "S", "S", "S", "S", "Zn", "Zn", "Zn", "Zn", "S", "S", "S", "S", "Zn", "Zn", "Zn", "Zn", "S", "S", "S", "S", "Zn", "Zn", "Zn", "Zn", "S", "S", "S", "S", "Zn", "Zn", "Zn", "Zn", "S", "S", "S", "S", "Zn", "Zn", "Zn", "Zn", "S", "S", "S", "S", "Zn", "Zn", "Zn", "Zn", "S", "S", "S", "S", "Zn", "Zn", "Zn", "Zn", "S", "S", "S", "Zn", "S", "Zn", "Zn", "Zn", "Zn", "S", "Zn", "Zn", "Zn", "S", "S", "S", "Zn", "S", "S", "S", "S", "Si", "Ni", "Ni", "Ni", "Ni", "Si", "Si", "Si", "Si", "Si", "Ni", "Ni", "Ni", "Si", "Ni", "Ni", "Si", "Si", "Si", "Si", "Ni", "Si", "Ni", "Ni", "Si", "Si", "Si", "Ni", "Ni", "Ni", "Si", "Si", "Si", "Ni", "Ni", "Ni", "Ni", "Ni", "Ni", "Si", "Si", "Si", "Si", "Si", "Si", "Ni", "Ni", "Ni", "Si", "Si", "Si", "Ni", "Ni", "Ni", "Si", "Si", "Si", "Ni", "Ni", "Ni", "Ni", "Ni", "Ni", "Si", "Si", "Si", "Si", "Si", "Si", "Ni", "Ni", "Ni", "Si", "Si", "Si", "Ni", "Ni", "Ni", "Si", "Si", "Si", "Ni", "Ni", "Ni"], "cartesian_positions_angstrom": [[-14.661, 4.259, -14.515], [-4.448, 4.282, -14.454], [-6.116, 2.782, -14.36], [-11.208, 2.69, -14.333], [-13.784, 1.002, -14.345], [-12.134, 4.85, -14.294], [-1.077, 2.706, -14.302], [-9.543, 4.216, -14.265], [-8.734, 1.005, -14.237], [-1.921, 4.917, -14.266], [-3.544, 1.074, -14.241], [-7.019, 4.879, -14.19], [-5.365, 5.574, -12.732], [-7.121, 1.64, -12.77], [-12.294, 1.554, -12.774], [-0.302, 5.566, -12.776], [-4.602, 2.29, -12.743], [-10.619, 5.469, -12.675], [-2.889, 3.704, -12.699], [-14.714, 2.29, -12.745], [-12.836, 3.706, -12.478], [-9.731, 2.154, -12.571], [-8.022, 3.603, -12.488], [-2.01, 1.644, -12.485], [-14.726, 4.114, -11.329], [-4.516, 4.164, -11.237], [-11.123, 4.062, -11.057], [-1.918, 1.317, -9.85], [-9.504, 1.434, -9.585], [-13.282, 1.468, -9.593], [-5.756, 1.445, -9.536], [-3.864, 0.175, -9.323], [-15.169, 0.214, -9.314], [-11.418, 0.203, -9.232], [-7.632, 0.329, -9.05], [-1.904, 2.652, -7.833], [-9.549, 2.708, -7.656], [-13.327, 2.71, -7.655], [-5.694, 2.707, -7.621], [-0.021, 4.038, -7.629], [-3.778, 4.032, -7.608], [-7.62, 4.026, -7.554], [-11.434, 4.057, -7.518], [-13.357, 1.361, -5.721], [-9.522, 1.367, -5.714], [-5.697, 1.348, -5.705], [-1.9, 1.385, -5.797], [-11.438, 0.043, -5.66], [-7.619, 0.024, -5.673], [-3.777, 0.007, -5.704], [-0.023, 0.001, -5.711], [-11.43, 4.041, -3.81], [-7.62, 4.041, -3.81], [-3.81, 4.041, -3.81], [0.0, 4.041, -3.81], [-9.525, 2.694, -3.81], [-5.715, 2.694, -3.81], [-1.905, 2.694, -3.81], [-13.335, 2.694, -3.81], [-9.525, 1.347, -1.905], [-5.715, 1.347, -1.905], [-1.905, 1.347, -1.905], [-13.335, 1.347, -1.905], [-7.62, 0.0, -1.905], [-3.81, 0.0, -1.905], [0.0, 0.0, -1.905], [-11.43, 0.0, -1.905], [-7.62, 4.041, 0.0], [-3.81, 4.041, 0.0], [0.0, 4.041, 0.0], [-11.43, 4.041, 0.0], [-5.715, 2.694, 0.0], [-1.905, 2.694, 0.0], [-13.335, 2.694, 0.0], [-9.525, 2.694, 0.0], [-5.715, 1.347, 1.905], [-1.905, 1.347, 1.905], [-13.335, 1.347, 1.905], [-9.525, 1.347, 1.905], [-3.81, 0.0, 1.905], [0.0, 0.0, 1.905], [-11.43, 0.0, 1.905], [-7.62, 0.0, 1.905], [-3.81, 4.041, 3.81], [0.0, 4.041, 3.81], [-11.43, 4.041, 3.81], [-7.62, 4.041, 3.81], [-1.905, 2.694, 3.81], [-13.335, 2.694, 3.81], [-9.525, 2.694, 3.81], [-5.715, 2.694, 3.81], [-1.925, 1.364, 5.734], [-13.358, 1.358, 5.699], [-9.505, 1.33, 5.676], [-5.695, 1.373, 5.768], [-0.031, 0.011, 5.699], [-11.456, 0.04, 5.662], [-7.566, 0.009, 5.7], [-3.809, -0.019, 5.736], [-11.458, 4.025, 7.517], [-0.026, 4.066, 7.591], [-7.572, 4.041, 7.614], [-9.507, 2.786, 7.478], [-3.813, 4.02, 7.66], [-13.401, 2.688, 7.628], [-1.89, 2.662, 7.712], [-5.684, 2.62, 7.788], [-11.594, 0.171, 9.178], [-9.56, 1.377, 9.318], [-7.549, 5.54, 9.366], [-3.735, 5.562, 9.368], [0.004, 5.556, 9.383], [-13.357, 1.488, 9.568], [-1.875, 1.429, 9.656], [-5.68, 1.361, 9.774], [-9.884, 2.597, 11.203], [-14.967, 4.029, 11.259], [-7.962, 4.153, 11.404], [-11.249, 4.752, 11.44], [-3.268, 3.955, 11.574], [-1.368, 3.517, 12.734], [-5.8, 1.375, 13.066], [-13.497, 1.93, 13.047], [-10.84, 1.23, 12.979], [-3.249, 2.099, 13.039], [-14.362, 5.236, 12.995], [-4.037, 5.348, 13.093], [-9.017, 5.288, 13.058], [-11.766, 3.355, 13.051], [-6.628, 3.446, 13.108], [-8.348, 2.019, 13.168], [-0.797, 1.374, 13.124], [-5.636, 4.696, 14.646], [-12.441, 0.765, 14.629], [-13.326, 4.012, 14.618], [-0.662, 4.655, 14.61], [-4.765, 2.528, 14.696], [-7.313, 0.785, 14.7], [-2.311, 0.828, 14.668], [-9.938, 2.521, 14.674], [-10.735, 4.665, 14.687], [-14.998, 2.522, 14.68], [-8.214, 4.022, 14.765], [-3.134, 4.067, 14.833], [-9.177, 5.231, 16.418], [-14.271, 5.183, 16.349], [-4.106, 5.251, 16.447], [-5.78, 1.331, 16.39], [-10.876, 1.313, 16.38], [-0.705, 1.303, 16.376], [-6.604, 3.512, 16.398], [-11.735, 3.499, 16.374], [-1.514, 3.499, 16.396], [-8.324, 2.006, 16.383], [-13.403, 1.989, 16.349], [-3.229, 2.014, 16.417], [-8.229, 4.015, 18.105], [-13.315, 4.013, 18.101], [-3.142, 4.015, 18.097], [-7.378, 0.814, 18.098], [-12.485, 0.804, 18.078], [-2.273, 0.806, 18.107], [-9.922, 2.526, 18.08], [-14.997, 2.505, 18.084], [-4.84, 2.527, 18.102], [-10.784, 4.695, 18.088], [-0.594, 4.692, 18.113], [-5.693, 4.708, 18.133], [-9.179, 5.217, 19.808], [-14.25, 5.207, 19.824], [-4.074, 5.216, 19.808], [-5.775, 1.32, 19.813], [-10.876, 1.323, 19.766], [-0.7, 1.322, 19.819], [-6.638, 3.486, 19.818], [-11.737, 3.496, 19.8], [-1.545, 3.491, 19.81], [-8.327, 2.003, 19.809], [-13.418, 2.004, 19.81], [-3.239, 2.005, 19.808], [-8.236, 4.011, 21.533], [-13.319, 4.026, 21.56], [-3.137, 4.015, 21.522], [-7.365, 0.803, 21.512], [-12.456, 0.819, 21.51], [-2.293, 0.813, 21.533], [-9.939, 2.514, 21.498], [-15.01, 2.516, 21.542], [-4.82, 2.513, 21.527], [-10.784, 4.708, 21.475], [-0.612, 4.703, 21.515], [-5.672, 4.689, 21.498], [-9.223, 5.26, 23.158], [-14.302, 5.265, 23.22], [-4.078, 5.183, 23.264], [-5.767, 1.289, 23.215], [-10.884, 1.335, 23.227], [-0.729, 1.338, 23.278], [-6.594, 3.469, 23.206], [-11.662, 3.515, 23.22], [-1.548, 3.544, 23.262], [-8.329, 2.006, 23.209], [-13.391, 2.014, 23.218], [-3.22, 1.996, 23.251]]}}, {"contact_face": "(100)", "contact_strains_percent": [-3.2, -5.2], "area_angstrom2": 102.6, "formula": "Ni72S65Si60Zn63", "electron_barrier_eV": 1.46, "hole_barrier_eV": 1.9, "interface_energy_J_per_m2": 1.61, "k_mesh": [6, 2, 1], "largest_force_eV_per_angstrom": 0.078, "relaxation_settled": true, "thickest_mixed_layer_angstrom": 0.0, "contact_atoms": 132, "contact_atoms_over_3.6_angstrom_from_the_semiconductors": 86, "structure_from_the_learned_potential": {"lattice_angstrom": [[0.0, 5.388, 0.0], [-19.049, 0.0, 0.0], [-7.229, -2.738, 39.421]], "species": ["Ni", "Ni", "Ni", "Ni", "Ni", "Ni", "Ni", "Ni", "Ni", "Ni", "Ni", "Ni", "Si", "Si", "Si", "Si", "Si", "Si", "Si", "Si", "Si", "Si", "Si", "Si", "Ni", "Ni", "Ni", "Ni", "Ni", "Ni", "Ni", "Ni", "Ni", "Ni", "Ni", "Ni", "Zn", "Zn", "Zn", "S", "Zn", "S", "S", "S", "S", "S", "Zn", "S", "S", "S", "Zn", "S", "Zn", "Zn", "Zn", "Zn", "Zn", "Zn", "Zn", "Zn", "S", "S", "S", "S", "S", "S", "S", "S", "S", "S", "Zn", "Zn", "Zn", "Zn", "Zn", "S", "S", "S", "S", "S", "Zn", "Zn", "Zn", "Zn", "Zn", "S", "S", "S", "S", "S", "Zn", "Zn", "Zn", "Zn", "Zn", "S", "S", "S", "S", "S", "Zn", "Zn", "Zn", "Zn", "Zn", "S", "S", "S", "S", "S", "Zn", "Zn", "Zn", "Zn", "Zn", "S", "S", "S", "S", "S", "Zn", "Zn", "Zn", "Zn", "Zn", "S", "S", "S", "S", "S", "Zn", "Zn", "Zn", "Zn", "Zn", "S", "S", "S", "S", "S", "Zn", "Zn", "Zn", "Zn", "Zn", "Zn", "Zn", "S", "Zn", "Zn", "S", "S", "Zn", "S", "S", "S", "S", "S", "Zn", "S", "S", "Zn", "Zn", "Zn", "Ni", "Ni", "Ni", "Ni", "Ni", "Ni", "Ni", "Ni", "Ni", "Ni", "Ni", "Ni", "Si", "Si", "Si", "Si", "Si", "Si", "Si", "Si", "Si", "Si", "Si", "Si", "Ni", "Ni", "Ni", "Ni", "Ni", "Ni", "Ni", "Ni", "Ni", "Ni", "Ni", "Ni", "Si", "Si", "Si", "Si", "Si", "Si", "Si", "Si", "Si", "Si", "Si", "Si", "Ni", "Ni", "Ni", "Ni", "Ni", "Ni", "Ni", "Ni", "Ni", "Ni", "Ni", "Ni", "Si", "Si", "Si", "Si", "Si", "Si", "Si", "Si", "Si", "Si", "Si", "Si", "Ni", "Ni", "Ni", "Ni", "Ni", "Ni", "Ni", "Ni", "Ni", "Ni", "Ni", "Ni", "Si", "Si", "Si", "Si", "Si", "Si", "Si", "Si", "Si", "Si", "Si", "Si"], "cartesian_positions_angstrom": [[-9.406, 2.912, -15.713], [0.355, 2.912, -15.888], [-15.818, 2.913, -15.804], [-6.13, 2.902, -15.712], [-12.649, 2.886, -15.694], [-2.908, 2.891, -15.764], [-17.194, 0.906, -15.981], [-1.289, 0.924, -15.717], [-14.289, 0.936, -15.587], [-7.757, 0.932, -15.577], [-11.048, 0.925, -15.576], [-4.502, 0.923, -15.607], [-11.02, 4.159, -14.76], [-7.769, 4.152, -14.77], [-4.509, 4.154, -14.781], [-14.254, 4.176, -14.776], [-1.264, 4.168, -14.888], [-17.276, 4.341, -14.786], [-18.589, 1.405, -14.171], [-16.007, 1.437, -13.99], [-9.407, 1.518, -13.914], [-2.802, 1.506, -13.897], [-6.09, 1.51, -13.881], [-12.71, 1.503, -13.814], [-18.798, 3.45, -13.36], [-15.832, 3.537, -13.27], [-6.144, 3.722, -13.203], [-2.796, 3.686, -13.286], [-12.662, 3.71, -13.212], [-9.379, 3.727, -13.178], [-11.02, 5.628, -13.061], [-7.761, 5.627, -13.092], [-4.436, 5.612, -13.079], [-14.407, 5.63, -13.034], [-1.096, 5.639, -13.127], [-17.402, 5.491, -12.799], [-1.405, 2.345, -11.696], [-5.368, 2.114, -11.546], [-13.931, 2.269, -11.597], [-11.266, 4.047, -11.518], [-9.798, 2.052, -11.516], [-7.704, 3.991, -11.593], [-0.091, 4.491, -11.488], [-15.097, 4.321, -11.375], [-4.018, 4.106, -11.493], [-17.138, 1.502, -9.629], [-11.506, 5.346, -9.538], [-1.887, 1.438, -9.59], [-13.361, 1.364, -9.533], [-5.719, 1.261, -9.484], [-7.62, 5.292, -9.606], [-9.535, 1.236, -9.451], [-3.732, 5.397, -9.525], [-18.958, 0.182, -9.347], [-15.359, 5.512, -9.333], [-17.147, 2.685, -7.67], [-13.348, 2.703, -7.624], [-5.708, 2.693, -7.622], [-9.531, 2.696, -7.607], [-1.895, 2.731, -7.638], [-11.439, 4.029, -7.629], [-7.618, 4.016, -7.652], [-19.046, 4.069, -7.612], [-3.806, 4.052, -7.637], [-15.247, 4.045, -7.576], [-13.335, 1.351, -5.721], [-9.525, 1.338, -5.718], [-5.714, 1.344, -5.724], [-1.905, 1.362, -5.739], [-17.149, 1.368, -5.722], [-11.438, -0.004, -5.715], [-7.618, -0.014, -5.729], [-3.802, 0.005, -5.711], [0.008, 0.014, -5.698], [-15.252, 0.017, -5.69], [-11.43, 4.041, -3.81], [-7.62, 4.041, -3.81], [-3.81, 4.041, -3.81], [0.0, 4.041, -3.81], [-15.24, 4.041, -3.81], [-9.525, 2.694, -3.81], [-5.715, 2.694, -3.81], [-1.905, 2.694, -3.81], [-17.144, 2.694, -3.81], [-13.335, 2.694, -3.81], [-9.525, 1.347, -1.905], [-5.715, 1.347, -1.905], [-1.905, 1.347, -1.905], [-17.144, 1.347, -1.905], [-13.335, 1.347, -1.905], [-7.62, 0.0, -1.905], [-3.81, 0.0, -1.905], [0.0, 0.0, -1.905], [-15.24, 0.0, -1.905], [-11.43, 0.0, -1.905], [-7.62, 4.041, 0.0], [-3.81, 4.041, 0.0], [0.0, 4.041, 0.0], [-15.24, 4.041, 0.0], [-11.43, 4.041, 0.0], [-5.715, 2.694, 0.0], [-1.905, 2.694, 0.0], [-17.144, 2.694, 0.0], [-13.335, 2.694, 0.0], [-9.525, 2.694, 0.0], [-5.715, 1.347, 1.905], [-1.905, 1.347, 1.905], [-17.144, 1.347, 1.905], [-13.335, 1.347, 1.905], [-9.525, 1.347, 1.905], [-3.81, 0.0, 1.905], [0.0, 0.0, 1.905], [-15.24, 0.0, 1.905], [-11.43, 0.0, 1.905], [-7.62, 0.0, 1.905], [-3.81, 4.041, 3.81], [0.0, 4.041, 3.81], [-15.24, 4.041, 3.81], [-11.43, 4.041, 3.81], [-7.62, 4.041, 3.81], [-1.905, 2.694, 3.81], [-17.144, 2.694, 3.81], [-13.335, 2.694, 3.81], [-9.525, 2.694, 3.81], [-5.715, 2.694, 3.81], [-1.9, 1.332, 5.705], [-17.133, 1.35, 5.726], [-13.336, 1.381, 5.77], [-9.54, 1.354, 5.725], [-5.716, 1.332, 5.705], [0.018, -0.001, 5.705], [-15.22, 0.009, 5.704], [-11.453, 0.01, 5.702], [-7.635, 0.004, 5.708], [-3.808, -0.014, 5.722], [-19.022, 4.015, 7.6], [-7.631, 4.02, 7.606], [-11.461, 4.072, 7.625], [-3.808, 4.003, 7.626], [-15.229, 4.061, 7.62], [-5.72, 2.685, 7.593], [-9.553, 2.721, 7.62], [-1.893, 2.694, 7.587], [-17.111, 2.69, 7.638], [-13.348, 2.696, 7.736], [-11.531, 5.528, 9.416], [-18.975, 5.373, 9.473], [-5.709, 1.221, 9.425], [-15.161, 5.444, 9.458], [-7.676, 5.329, 9.511], [-1.904, 1.237, 9.417], [-9.524, 1.362, 9.51], [-3.8, 5.27, 9.584], [-17.106, 1.367, 9.562], [-13.365, 1.512, 9.769], [-11.115, 4.282, 11.356], [-0.211, 4.077, 11.42], [-7.386, 4.039, 11.481], [-6.003, 2.028, 11.493], [-3.813, 3.962, 11.55], [-15.101, 4.261, 11.491], [-1.551, 2.064, 11.475], [-10.002, 2.214, 11.615], [-16.527, 2.32, 11.632], [-13.919, 2.362, 11.951], [-13.582, 5.435, 12.838], [-16.159, 5.587, 12.979], [-0.545, 5.605, 13.0], [-7.11, 0.212, 13.034], [-10.48, 0.192, 13.036], [-3.824, 0.216, 13.041], [-5.455, 3.703, 13.134], [-11.987, 3.55, 13.199], [-8.741, 3.678, 13.203], [-2.198, 3.704, 13.13], [-17.961, 3.701, 13.138], [-12.137, 1.438, 13.839], [-17.89, 1.49, 13.701], [-8.792, 1.468, 13.806], [-2.166, 1.497, 13.838], [-14.771, 1.688, 13.893], [-5.475, 1.491, 13.861], [-13.54, 4.219, 14.7], [-16.385, 4.161, 14.683], [-7.083, 4.123, 14.732], [-0.559, 4.131, 14.706], [-10.381, 4.099, 14.751], [-3.824, 4.122, 14.712], [-10.39, 0.884, 15.546], [-0.515, 0.9, 15.501], [-3.815, 0.904, 15.522], [-7.106, 0.896, 15.537], [-16.396, 0.921, 15.513], [-13.519, 0.883, 15.772], [-12.018, 2.848, 15.708], [-17.978, 2.857, 15.623], [-8.728, 2.86, 15.66], [-2.176, 2.883, 15.648], [-5.458, 2.882, 15.664], [-14.943, 2.887, 15.816], [-5.457, 5.068, 16.55], [-8.739, 5.046, 16.554], [-11.921, 4.982, 16.651], [-15.051, 4.994, 16.784], [-17.965, 5.012, 16.557], [-2.154, 5.076, 16.531], [-3.805, 2.333, 17.279], [-7.093, 2.326, 17.295], [-10.324, 2.283, 17.313], [-13.453, 2.304, 17.538], [-16.557, 2.196, 17.407], [-0.546, 2.299, 17.271], [-3.801, 5.572, 18.173], [-7.086, 5.568, 18.206], [-10.291, 5.561, 18.29], [-13.429, 5.548, 18.426], [-16.64, 5.55, 18.472], [-0.525, 5.559, 18.214], [-5.443, 3.578, 18.26], [-8.716, 3.578, 18.289], [-11.822, 3.576, 18.425], [-15.087, 3.552, 18.502], [-18.076, 3.568, 18.36], [-2.159, 3.587, 18.242], [-5.432, 1.423, 19.158], [-8.679, 1.452, 19.213], [-11.817, 1.451, 19.358], [-15.034, 1.416, 19.433], [-18.184, 1.501, 19.39], [-2.162, 1.439, 19.139], [-3.788, 4.126, 19.899], [-7.056, 4.125, 19.934], [-10.226, 4.156, 20.063], [-13.41, 4.121, 20.155], [-16.648, 4.109, 20.221], [-0.661, 4.199, 20.006], [-3.737, 0.879, 20.797], [-7.056, 0.879, 20.84], [-10.189, 0.88, 20.998], [-13.392, 0.875, 21.077], [-16.637, 0.878, 21.115], [-0.786, 0.872, 21.032], [-5.407, 2.866, 20.877], [-8.622, 2.865, 20.974], [-11.781, 2.865, 21.1], [-15.002, 2.861, 21.158], [-18.293, 2.861, 21.162], [-2.216, 2.866, 20.915], [-5.387, 5.044, 21.753], [-8.575, 4.98, 21.946], [-11.767, 4.989, 22.04], [-15.0, 5.0, 22.08], [-18.269, 4.998, 22.082], [-2.34, 4.916, 21.998], [-3.814, 2.241, 22.572], [-6.99, 2.295, 22.581], [-10.155, 2.32, 22.743], [-13.363, 2.34, 22.808], [-16.636, 2.366, 22.82], [-0.849, 2.325, 22.811]]}, "structure_relaxed_in_r2scan": {"lattice_angstrom": [[0.0, 5.388, 0.0], [-19.049, 0.0, 0.0], [-7.219, -2.731, 39.415]], "species": ["Ni", "Ni", "Ni", "Ni", "Ni", "Ni", "Ni", "Ni", "Ni", "Ni", "Ni", "Ni", "Si", "Si", "Si", "Si", "Si", "Si", "Si", "Si", "Si", "Si", "Si", "Si", "Ni", "Ni", "Ni", "Ni", "Ni", "Ni", "Ni", "Ni", "Ni", "Ni", "Ni", "Ni", "Zn", "Zn", "Zn", "S", "Zn", "S", "S", "S", "S", "S", "Zn", "S", "S", "S", "Zn", "S", "Zn", "Zn", "Zn", "Zn", "Zn", "Zn", "Zn", "Zn", "S", "S", "S", "S", "S", "S", "S", "S", "S", "S", "Zn", "Zn", "Zn", "Zn", "Zn", "S", "S", "S", "S", "S", "Zn", "Zn", "Zn", "Zn", "Zn", "S", "S", "S", "S", "S", "Zn", "Zn", "Zn", "Zn", "Zn", "S", "S", "S", "S", "S", "Zn", "Zn", "Zn", "Zn", "Zn", "S", "S", "S", "S", "S", "Zn", "Zn", "Zn", "Zn", "Zn", "S", "S", "S", "S", "S", "Zn", "Zn", "Zn", "Zn", "Zn", "S", "S", "S", "S", "S", "Zn", "Zn", "Zn", "Zn", "Zn", "S", "S", "S", "S", "S", "Zn", "Zn", "Zn", "Zn", "Zn", "Zn", "Zn", "S", "Zn", "Zn", "S", "S", "Zn", "S", "S", "S", "S", "S", "Zn", "S", "S", "Zn", "Zn", "Zn", "Ni", "Ni", "Ni", "Ni", "Ni", "Ni", "Ni", "Ni", "Ni", "Ni", "Ni", "Ni", "Si", "Si", "Si", "Si", "Si", "Si", "Si", "Si", "Si", "Si", "Si", "Si", "Ni", "Ni", "Ni", "Ni", "Ni", "Ni", "Ni", "Ni", "Ni", "Ni", "Ni", "Ni", "Si", "Si", "Si", "Si", "Si", "Si", "Si", "Si", "Si", "Si", "Si", "Si", "Ni", "Ni", "Ni", "Ni", "Ni", "Ni", "Ni", "Ni", "Ni", "Ni", "Ni", "Ni", "Si", "Si", "Si", "Si", "Si", "Si", "Si", "Si", "Si", "Si", "Si", "Si", "Ni", "Ni", "Ni", "Ni", "Ni", "Ni", "Ni", "Ni", "Ni", "Ni", "Ni", "Ni", "Si", "Si", "Si", "Si", "Si", "Si", "Si", "Si", "Si", "Si", "Si", "Si"], "cartesian_positions_angstrom": [[-9.422, 2.905, -15.706], [0.335, 2.903, -15.891], [-15.821, 2.896, -15.807], [-6.133, 2.896, -15.717], [-12.63, 2.88, -15.698], [-2.917, 2.882, -15.763], [-17.225, 0.886, -15.971], [-1.294, 0.915, -15.706], [-14.266, 0.916, -15.596], [-7.77, 0.925, -15.581], [-11.044, 0.917, -15.572], [-4.506, 0.909, -15.615], [-11.022, 4.178, -14.745], [-7.776, 4.164, -14.785], [-4.511, 4.164, -14.772], [-14.25, 4.167, -14.778], [-1.278, 4.174, -14.882], [-17.284, 4.31, -14.766], [-18.589, 1.411, -14.158], [-16.0, 1.426, -13.992], [-9.407, 1.506, -13.893], [-2.816, 1.494, -13.887], [-6.085, 1.496, -13.879], [-12.714, 1.496, -13.806], [-18.856, 3.435, -13.341], [-15.807, 3.511, -13.258], [-6.17, 3.692, -13.24], [-2.803, 3.672, -13.293], [-12.659, 3.692, -13.22], [-9.363, 3.712, -13.191], [-11.031, 5.63, -13.047], [-7.751, 5.627, -13.1], [-4.448, 5.605, -13.065], [-14.416, 5.62, -13.045], [-1.093, 5.647, -13.123], [-17.408, 5.48, -12.796], [-1.438, 2.325, -11.69], [-5.321, 2.128, -11.563], [-13.931, 2.233, -11.605], [-11.281, 4.063, -11.506], [-9.845, 2.057, -11.522], [-7.691, 4.011, -11.601], [-0.091, 4.5, -11.481], [-15.04, 4.308, -11.367], [-3.982, 4.118, -11.465], [-17.133, 1.509, -9.628], [-11.515, 5.341, -9.534], [-1.88, 1.436, -9.562], [-13.362, 1.362, -9.512], [-5.707, 1.271, -9.487], [-7.611, 5.302, -9.621], [-9.538, 1.24, -9.452], [-3.72, 5.391, -9.514], [-18.947, 0.18, -9.352], [-15.363, 5.503, -9.352], [-17.142, 2.681, -7.669], [-13.35, 2.712, -7.623], [-5.708, 2.696, -7.633], [-9.53, 2.697, -7.617], [-1.892, 2.74, -7.63], [-11.436, 4.029, -7.618], [-7.618, 4.022, -7.656], [-19.039, 4.069, -7.604], [-3.807, 4.051, -7.619], [-15.249, 4.048, -7.572], [-13.335, 1.353, -5.716], [-9.521, 1.341, -5.717], [-5.717, 1.349, -5.722], [-1.903, 1.364, -5.731], [-17.148, 1.367, -5.715], [-11.437, 0.003, -5.717], [-7.617, -0.011, -5.735], [-3.803, 0.012, -5.711], [0.008, 0.016, -5.7], [-15.251, 0.018, -5.693], [-11.43, 4.041, -3.81], [-7.62, 4.041, -3.81], [-3.81, 4.041, -3.81], [0.0, 4.041, -3.81], [-15.24, 4.041, -3.81], [-9.525, 2.694, -3.81], [-5.715, 2.694, -3.81], [-1.905, 2.694, -3.81], [-17.144, 2.694, -3.81], [-13.335, 2.694, -3.81], [-9.525, 1.347, -1.905], [-5.715, 1.347, -1.905], [-1.905, 1.347, -1.905], [-17.144, 1.347, -1.905], [-13.335, 1.347, -1.905], [-7.62, 0.0, -1.905], [-3.81, 0.0, -1.905], [0.0, 0.0, -1.905], [-15.24, 0.0, -1.905], [-11.43, 0.0, -1.905], [-7.62, 4.041, 0.0], [-3.81, 4.041, 0.0], [0.0, 4.041, 0.0], [-15.24, 4.041, 0.0], [-11.43, 4.041, 0.0], [-5.715, 2.694, 0.0], [-1.905, 2.694, 0.0], [-17.144, 2.694, 0.0], [-13.335, 2.694, 0.0], [-9.525, 2.694, 0.0], [-5.715, 1.347, 1.905], [-1.905, 1.347, 1.905], [-17.144, 1.347, 1.905], [-13.335, 1.347, 1.905], [-9.525, 1.347, 1.905], [-3.81, 0.0, 1.905], [0.0, 0.0, 1.905], [-15.24, 0.0, 1.905], [-11.43, 0.0, 1.905], [-7.62, 0.0, 1.905], [-3.81, 4.041, 3.81], [0.0, 4.041, 3.81], [-15.24, 4.041, 3.81], [-11.43, 4.041, 3.81], [-7.62, 4.041, 3.81], [-1.905, 2.694, 3.81], [-17.144, 2.694, 3.81], [-13.335, 2.694, 3.81], [-9.525, 2.694, 3.81], [-5.715, 2.694, 3.81], [-1.901, 1.338, 5.707], [-17.131, 1.356, 5.722], [-13.337, 1.385, 5.759], [-9.538, 1.358, 5.72], [-5.713, 1.337, 5.708], [0.019, 0.007, 5.706], [-15.219, 0.014, 5.704], [-11.453, 0.016, 5.702], [-7.634, 0.012, 5.709], [-3.807, -0.01, 5.728], [-19.022, 4.024, 7.594], [-7.626, 4.024, 7.597], [-11.461, 4.079, 7.615], [-3.807, 4.013, 7.635], [-15.225, 4.075, 7.614], [-5.718, 2.69, 7.606], [-9.555, 2.736, 7.619], [-1.891, 2.701, 7.6], [-17.105, 2.704, 7.636], [-13.347, 2.698, 7.735], [-11.552, 5.538, 9.414], [-18.948, 5.387, 9.464], [-5.718, 1.234, 9.436], [-15.144, 5.467, 9.461], [-7.698, 5.34, 9.503], [-1.891, 1.252, 9.426], [-9.535, 1.375, 9.494], [-3.796, 5.289, 9.598], [-17.093, 1.394, 9.56], [-13.358, 1.539, 9.758], [-11.052, 4.316, 11.336], [-0.171, 4.1, 11.396], [-7.405, 4.07, 11.471], [-6.051, 2.043, 11.511], [-3.808, 3.984, 11.562], [-15.098, 4.287, 11.472], [-1.493, 2.081, 11.492], [-10.024, 2.206, 11.625], [-16.494, 2.331, 11.658], [-13.86, 2.404, 12.005], [-13.642, 5.422, 12.872], [-16.197, 5.573, 12.981], [-0.552, 5.595, 12.986], [-7.117, 0.209, 13.038], [-10.46, 0.2, 13.035], [-3.814, 0.216, 13.055], [-5.432, 3.684, 13.164], [-11.938, 3.568, 13.168], [-8.709, 3.65, 13.226], [-2.223, 3.677, 13.163], [-17.988, 3.666, 13.164], [-12.148, 1.455, 13.762], [-17.915, 1.476, 13.715], [-8.785, 1.464, 13.818], [-2.162, 1.485, 13.832], [-14.817, 1.685, 13.87], [-5.473, 1.475, 13.852], [-13.53, 4.172, 14.678], [-16.405, 4.163, 14.69], [-7.078, 4.137, 14.736], [-0.569, 4.15, 14.702], [-10.368, 4.113, 14.743], [-3.818, 4.14, 14.732], [-10.4, 0.876, 15.538], [-0.525, 0.889, 15.508], [-3.811, 0.9, 15.539], [-7.09, 0.886, 15.553], [-16.424, 0.903, 15.522], [-13.502, 0.86, 15.712], [-11.997, 2.835, 15.69], [-18.011, 2.852, 15.644], [-8.722, 2.86, 15.67], [-2.17, 2.876, 15.655], [-5.452, 2.877, 15.662], [-14.948, 2.871, 15.799], [-5.448, 5.049, 16.557], [-8.746, 5.046, 16.555], [-11.918, 4.964, 16.647], [-15.035, 4.982, 16.752], [-17.986, 4.997, 16.575], [-2.156, 5.058, 16.545], [-3.808, 2.339, 17.283], [-7.087, 2.336, 17.293], [-10.329, 2.285, 17.304], [-13.45, 2.28, 17.493], [-16.548, 2.199, 17.397], [-0.558, 2.301, 17.287], [-3.809, 5.583, 18.185], [-7.082, 5.576, 18.199], [-10.297, 5.561, 18.292], [-13.434, 5.546, 18.417], [-16.613, 5.548, 18.452], [-0.542, 5.565, 18.238], [-5.443, 3.586, 18.285], [-8.714, 3.58, 18.3], [-11.842, 3.566, 18.434], [-15.066, 3.544, 18.494], [-18.07, 3.562, 18.385], [-2.172, 3.592, 18.275], [-5.437, 1.43, 19.162], [-8.676, 1.452, 19.198], [-11.826, 1.447, 19.352], [-15.024, 1.421, 19.423], [-18.166, 1.485, 19.378], [-2.179, 1.45, 19.146], [-3.797, 4.128, 19.909], [-7.056, 4.126, 19.929], [-10.229, 4.156, 20.056], [-13.409, 4.123, 20.154], [-16.625, 4.122, 20.21], [-0.663, 4.187, 20.014], [-3.748, 0.869, 20.799], [-7.06, 0.871, 20.83], [-10.182, 0.878, 20.971], [-13.39, 0.878, 21.056], [-16.624, 0.882, 21.091], [-0.781, 0.871, 21.001], [-5.41, 2.868, 20.89], [-8.624, 2.866, 20.959], [-11.775, 2.869, 21.096], [-14.998, 2.869, 21.152], [-18.269, 2.867, 21.135], [-2.232, 2.87, 20.934], [-5.397, 5.039, 21.76], [-8.577, 4.976, 21.946], [-11.762, 4.997, 22.035], [-14.997, 5.003, 22.08], [-18.258, 4.998, 22.068], [-2.334, 4.927, 22.002], [-3.82, 2.239, 22.583], [-7.006, 2.286, 22.577], [-10.145, 2.311, 22.731], [-13.363, 2.334, 22.799], [-16.635, 2.355, 22.807], [-0.819, 2.311, 22.791]]}}], "notes_on_the_results": {"notes": ["in cell 3 the two interfaces together are rich in the semiconductor's anions, as the search could choose among a face's endings and add atoms; a real contact with fewer to draw on could have another barrier", "the search could add or remove atoms at the chemical potentials given, as if from a reservoir, and the interface energy includes what that gained; had the two crystals been their only source, with pure elements left over, the same cells would give 2.12 J/m², or less if those elements reacted in turn", "the calculated gap is 0.2 to 0.4 eV narrower than the measured one"]}, "run_times": ["structure search with the learned potential PET-MAD, 8 runs (149 to 268 atoms): 579 to 1,308 s each on 16 vCPUs (AMD EPYC, Intel Xeon).", "r²SCAN relaxation in our DFT code, 2 runs (256 to 260 atoms): 351 to 706 s each on 60 vCPUs (Intel Xeon).", "r²SCAN single point in our DFT code (256 atoms): 1,502 s on 60 vCPUs (AMD EPYC).", "r²SCAN relaxation in our DFT code, 2 runs (158 to 204 atoms): 273 to 441 s each on 16 vCPUs (AMD EPYC).", "r²SCAN single point in our DFT code, 2 runs (158 to 204 atoms): 278 to 304 s each on 16 vCPUs (AMD EPYC).", "r²SCAN single point in our DFT code (260 atoms): 255 s on 60 vCPUs (Intel Xeon)."]}